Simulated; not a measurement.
{"formula": "Rb2TlPa3Se8", "space_group": "Cm", "property": "orbital make-up of the electronic states", "method": {"name": "r²SCAN+rVV10, with Löwdin's projections of the states", "program": "our DFT code", "known_error": "In our tests on 61 crystals, our DFT code and VASP agreed within 0.05 eV on a centre and 1 point on a share nine times in ten, but another choice of orbitals often changes a share by 10 to 60% of itself, and typically moves a centre by 0.1 eV, or by 0.3 for an early metal's d and 0.7 for a metal's p."}, "notes": ["Our DFT code projects the states on free atoms' orbitals, made orthogonal by Löwdin's method, and our own script averages over energy, so counts and shares are approximate.", "A shell's centre is the mean energy of the middle 80% of its filled states, over all its element's atoms, and its marks are the means around their 10% and 90% points. Its count includes its share of the bonds, so a formally empty shell has one too.", "Energies are from the Fermi level, and states are counted down to −12 eV, or −17 for Rb 4p, Tl 6s, Tl 6p, Pa 6d and Se 4p. A shell may have gaps between its marks, so its centre is a mean and needn't be a level. Weight in a distant band can pull a mark far out, and the centre too.", "In reality the 5f states of Pa are much changed by spin–orbit coupling and by correlation, which are left out, so their figures are only a rough guide.", "Densities of states are of both spins, and are converged to about 5%, except beside narrow peaks and in dips. Those at the Fermi level are averaged over about 0.1 eV, so beside a steep edge they take in its tail.", "The empty d shell of Rb isn't projected on, though those of Ca, Sr and Ba are. So the other atoms' figures take in part of that weight, and can read up to about a fifth higher than they would beside one of those three.", "The rest of the states lies in shells that aren't named, such as most elements' outer s, or in no orbital, as between the atoms. Most metals' empty p shells aren't projected on, so their neighbours' counts and shares take in part of that weight.", "The d shell of Pa is wide enough to take in part of the neighbours' states, so its weight in the filled states and at the Fermi level can be too high.", "These states are calculated without spin–orbit coupling, which would split Rb 4p, Se 4p and Tl 6p.", "The remaining notes are on the crystal's structure and ground state.", "Few compounds of Pa have been made, so a missing competing phase is likelier than usual.", "A partly filled 5f shell has several states in r²SCAN, and a calculation can end in one that is up to 0.1 eV per atom above the lowest, with another gap and another ranking of the magnetic orders. An order of the 5f electrons can distort a crystal far more here than it really does: in our tests it strained a cubic one by 3.5%.", "r²SCAN+rVV10 can give a metal moments that are too large, or that the real one lacks, and can choose the wrong order."], "caution": "The crystal's structure or ground state is in some doubt; see the notes after the results.", "values": {"filled_shells": {"Rb 4p": {"electrons_per_atom": 6.0, "centre_eV": -11.7, "lower_mark_eV": -12.2, "upper_mark_eV": -11.4}, "Tl 6s": {"electrons_per_atom": 1.9, "centre_eV": -5.73, "lower_mark_eV": -6.6, "upper_mark_eV": -1.9}, "Tl 6p": {"electrons_per_atom": 1.0, "centre_eV": null, "lower_mark_eV": null, "upper_mark_eV": -1.7}, "Pa 6d": {"electrons_per_atom": 2.5, "centre_eV": null, "lower_mark_eV": null, "upper_mark_eV": -2.5}, "Pa 5f": {"electrons_per_atom": 1.7, "centre_eV": -1.52, "lower_mark_eV": -3.1, "upper_mark_eV": -0.1}, "Se 4p": {"electrons_per_atom": 4.5, "centre_eV": -2.91, "lower_mark_eV": -4.2, "upper_mark_eV": -1.8}}, "states_at_the_fermi_level_per_eV_per_atom": 0.34, "mean_states_per_eV_per_atom_in_ranges_from_the_fermi_level": {"−1.5 to 0 eV": null, "−0.3 to 0 eV": 0.48, "0 to 0.3 eV": null, "0 to 1.5 eV": 1.5}, "shares_at_the_fermi_level_percent": {"Pa 5f": 93, "Pa 6d": 4, "Se 4p": 2, "the rest": 1}, "states_at_the_fermi_level_per_eV_per_atom_of_its_element": {"Tl 6s": 0.001, "Tl 6p": 0.012, "Pa 6d": 0.062, "Pa 5f": 1.47, "Se 4p": 0.012}}, "structure": {"cell": {"a": 14.881, "b": 8.241, "c": 8.52, "beta": 110.49}, "sites": [["Rb", "2a", 0, 0, 0], ["Rb", "2a", 0.3386, 0, 0.0356], ["Tl", "2a", 0.5367, 0, 0.8756], ["Pa", "2a", 0.9362, 0, 0.4819], ["Pa", "4b", 0.1892, 0.25, 0.4949], ["Se", "2a", 0.1382, 0, 0.6905], ["Se", "2a", 0.219, 0, 0.301], ["Se", "2a", 0.6755, 0, 0.7083], ["Se", "2a", 0.7323, 0, 0.2952], ["Se", "4b", 0.3872, 0.2527, 0.6742], ["Se", "4b", 0.4943, 0.2523, 0.3108]], "relaxed_in": "r²SCAN+rVV10", "starting_structure": "a calculated one from the Alexandria database"}, "ground_state": {"method": "r²SCAN+rVV10", "program": "our DFT code", "energy_above_hull_meV_per_atom": 105, "magnetic_order": "antiferromagnetic", "kind_of_order_is_decided_in_this_method": false}, "notes_on_the_results": {"notes": ["Part of Tl 6p lies far down, among the s bands, which pull its lower mark down to −12.8 eV, and can pull its centre too, which comes out at −4.25 eV, so neither is given as a value.", "Part of Pa 6d lies far down, among the s bands, which pull its lower mark down to −13.1 eV, and can pull its centre too, which comes out at −4.67 eV, so neither is given as a value.", "No value is given for the mean density of states from −1.5 to 0 eV or from 0 to 0.3 eV, since the k-mesh may be too coarse for them.", "Within 1.5 eV of the Fermi level the density of states, per eV and atom and averaged over about 0.1 eV, is highest (2.52) at +0.90 eV. Unaveraged, it is under 0.002, as in a gap or a very light band, from about −1.37 to −0.28 eV.", "The remaining notes are on the crystal's structure and ground state.", "The crystal's relaxation began in space group R3m with 14 atoms in the primitive cell, and didn't keep that symmetry.", "The ground state's moments on protactinium are the spins alone, without the orbital moments that spin–orbit coupling brings. The real moments on protactinium, and their order, may be quite different, or they may vanish.", "The magnetic order is undecided, since the lowest states are too close to rank with confidence.", "The ground state's Fermi level lies about 0.3 eV above a gap of about 1.1 eV, with 4 electrons between them for every 28 atoms. r²SCAN puts the filled 5f levels of protactinium too high and the empty ones too low, which can close a gap."]}, "run_times": {"this_property": ["Our DFT code, r²SCAN+rVV10 single point with density of states, with its SCF unconverged (28 atoms, 5×5×5 k-mesh, 9×9×9 k-mesh for the density of states, spin-polarised): 22 min on 16 vCPUs (AMD EPYC).", "Our DFT code, r²SCAN+rVV10 single point with density of states (28 atoms, 5×5×5 k-mesh, 9×9×9 k-mesh for the density of states, spin-polarised): 43 min on 32 vCPUs (Intel Xeon).", "Together these used 29 vCPU-hours."]}}